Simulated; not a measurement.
{"property": "core-level binding energies and their shifts (XPS)", "surface": "bare CoSi₂(111), ending in a Si–Co–Si trilayer", "species": "SiH2Cl2 (dichlorosilane), after a reaction on the surface. It is split into ClH2Si (bonded to the surface's Co and Si) and Cl (bonded to the surface's Co and Si). Within the adsorbate 1 Si–Cl bond opened.", "structure_from": "r²SCAN+rVV10 in our DFT code relaxed it, after a search with a learned potential. That search was for the whole adsorbate and met this product on the way, so other products may lie lower, and the barrier to it wasn't calculated. In that functional it lies at -1.48 eV from the clean slab and the free adsorbate.", "series": ["Core levels of the products of the adsorption of the chlorosilanes on bare CoSi₂(111), ending in a Si–Co–Si trilayer, changing the number of Cl", "Core levels of the products of the adsorption of the disubstituted silanes, SiH2X2, on bare CoSi₂(111), ending in a Si–Co–Si trilayer, changing the group X", "Core levels of the products of the adsorption of SiH2Cl2 on bare silicides and aluminides, changing the compound"], "slab": "The slab was cut from the bulk crystal, with 3 Si–Co–Si trilayers. The lowest is held at the bulk's places. Here its cell has 55 Si, 27 Co, 2 H and 2 Cl in all, on 1.10 nm², which makes 0.91 of the added species per nm².", "definition": "A binding energy is the energy that takes one electron out of that atom's core shell, with the other electrons relaxed and the nuclei held, as in the main line of an X-ray photoelectron spectrum (XPS). It counts from the Fermi level. For a shift from a gas, the clean face's work function is added. A shift is this line less the other, so that a positive one is a higher binding energy. Its initial-state part is the change in the depth of the shell's Kohn–Sham level without a hole, and its final-state part is the rest, which is negative where the hole is better screened. Satellites, multiplets and vibrations are left out.", "method": "Plane-wave PAW DFT in VASP 6.6.1, in r²SCAN, RPBE and PBEsol, all on that one structure, with a cutoff of 450 eV, real-space projectors, Gaussian smearing of 0.15 eV, a shifted 3×3 mesh, and the Coulomb kernel cut off across the vacuum. The PAW files are Si_GW, Co, H and Cl_GW. Each energy is the difference of two self-consistent total energies, with and without the hole (ΔSCF). The hole is spherical and has no spin, and the rest of the core is frozen. The runs have no spin. The electron goes to the Fermi level. Our own classical correction, for a charge and its mirror image with the calculated dipole, takes out the repulsion of the hole's periodic images. Charges are Bader's, from critic2, and count the hole's own. They're only a rough guide to a shift, since a hole makes its atom's basin swell, and the border between two atoms of one element moves easily. So a species' gain of Bader electrons overstates what the hole draws from the slab, most of all where its atom is bonded to the surface. A bond here is a distance within about 0.4 Å of the sum of two covalent radii. For H that is 0.3 Å, but one of the species' that bridges to the surface stays bonded until it's about a fifth further off than in the free molecule.", "scale": "The calculation gives only differences, so each functional is made to match one measured line of each element, which no shift depends on: Si 2p3/2 at 107.1 eV in SiH4 gas (our estimate from the 107.3 eV that Ozaki et al., 2016 give for Si 2p, which we take for the doublet's centre); Cl 2p3/2 at 207.39 eV in HCl gas (as given by Beach, 1985); Co 2p3/2 at 778.06 eV from the Fermi level in CoTe₂ (as given by Shelke et al., 2025).", "known_errors": "Our lab check was on faces of metals, clean and with atoms or small molecules. r²SCAN missed 19 measured shifts of the substrate's own top atoms by 0.07 eV on average, or 20% of their mean size (RPBE by 0.06 eV and PBEsol by 0.06 eV), and by 0.1 at most, and had the right sign in 15 of the 15 of 0.2 eV or more. It missed 34 binding energies by 0.20 eV on average, or 0.05% (RPBE by 0.26 eV and PBEsol by 0.27 eV), and by 0.7 at most. In a change of those from one species or surface to another it missed by 0.29 eV, or 23% of the changes' mean size. That met our own marks. It had no case like this one, with such a species on this sort of substrate, so these values' errors may be larger. The scale of Co is set in a metallic crystal, and carries over to other materials less well. On such scales r²SCAN's binding energies of gases were off from measurements by -0.1 to +0.1 eV for Sn, -1.2 to -0.3 eV for Ti, -1.1 to -0.3 eV for Cr, +0.3 to +0.4 eV for Fe and +0.2 to +0.9 eV for Co (at most 0.3%), and no other element was tested. A distance between such a line and another element's has that error too, and shifts between like compounds should be surer. On the molecules by which we chose the PAW files, r²SCAN's shifts differed on average from those of all-electron PySCF, whose whole core relaxes, by 0.18 eV for Si (7%; 6 molecules; 0.11 eV in the final-state part alone), 0.09 eV for Cl (3%; 7 molecules; 0.03 eV in the final-state part alone) and 0.04 eV for Co (5%; 2 molecules; 0.17 eV in the final-state part alone). In tests on Al, Cu or Ru, a line moved by 0.02 eV on average and 0.07 at most with the holes twice as far apart, at the same coverage (6 holes, in PBEsol); by 0.01 eV on average and 0.02 at most with a finer k-mesh (6 holes, in PBEsol); by 0.04 eV on average and 0.14 at most with a cutoff of 600 eV and exact projectors (6 holes, in r²SCAN). At the top of a tall species the holes' distance moved one by 0.11 eV. No thicker slab of a metal was tested. No shift of a surface species from a free molecule was checked against measurements, and such a one also has the error of the face's vacuum level. The lines are for this coverage, and include the field of the species in the other cells. In three PBEsol tests outside metals, a quarter of the coverage moved a line by 0.14 to 0.37 eV, or 14 to 27% of the species' change to the vacuum level. A line also depends on its structure: bonds 0.02 Å shorter moved one molecule's Hf 4f by 0.22 eV.", "substrate": {"about": "Its own lines are of a hole in a supercell of 81 atoms of the bulk crystal, at the slab's calculated lattice. The scales' crystals have lattices of their own, so even a pure metal's line can differ a little from the one that sets its scale.", "binding_energy_eV": {"Co 2p3/2": {"r²SCAN": 778.54, "RPBE": 778.61, "PBEsol": 778.59}, "Si 2p3/2": {"r²SCAN": 99.39, "RPBE": 99.5, "PBEsol": 99.58}}, "clean_face's_work_function_eV": {"r²SCAN": 5.29, "RPBE": 5.06, "PBEsol": 5.2}, "work_function_with_the_species_in_r²SCAN_eV": 5.08}, "lines": [{"line": "Si 2p3/2", "atom": "Si1", "which_is": "Si in ClH2Si, bonded to 2 H and Cl, and to Co and Si of the surface", "atoms_like_it_with_itself": 1, "bond_lengths_ang": {"H": [1.48, 1.75], "Cl": [2.06], "surface Co": [2.2], "surface Si": [2.44]}, "height_over_the_clean_face's_outermost_heavy_atom_ang": 1.7, "binding_energy_eV": {"r²SCAN": 100.6, "RPBE": 100.58, "PBEsol": 100.61}, "shifts": [{"from": "the substrate's own line", "eV": {"r²SCAN": 1.21, "RPBE": 1.09, "PBEsol": 1.04}, "initial-state_part_in_r²SCAN_eV": 0.79, "final-state_part_in_r²SCAN_eV": 0.42}, {"from": "free SiH2Cl2's Si bonded to 2 H and 2 Cl", "eV": {"r²SCAN": -2.96, "RPBE": -3.05, "PBEsol": -2.92}, "initial-state_part_in_r²SCAN_eV": 0.27, "final-state_part_in_r²SCAN_eV": -3.23}], "in_r²SCAN": {"bader_charge_without_and_with_the_hole_e": [1.84, 0.9], "species'_gain_of_bader_electrons_with_the_hole": 1.11, "correction_for_the_hole's_images_already_included_eV": -0.01}}, {"line": "Cl 2p3/2", "atom": "Cl2", "which_is": "Cl, bonded to Si and Co of the surface", "atoms_like_it_with_itself": 1, "bond_lengths_ang": {"surface Si": [2.18], "surface Co": [2.36]}, "height_over_the_clean_face's_outermost_heavy_atom_ang": 1.7, "binding_energy_eV": {"r²SCAN": 198.77, "RPBE": 198.81, "PBEsol": 198.86}, "shifts": [{"from": "free SiH2Cl2's Cl bonded to Si", "eV": {"r²SCAN": -2.39, "RPBE": -2.52, "PBEsol": -2.39}, "initial-state_part_in_r²SCAN_eV": 0.9, "final-state_part_in_r²SCAN_eV": -3.29}], "in_r²SCAN": {"bader_charge_without_and_with_the_hole_e": [-0.66, -0.09], "species'_gain_of_bader_electrons_with_the_hole": 0.48, "correction_for_the_hole's_images_already_included_eV": -0.01}}, {"line": "Cl 2p3/2", "atom": "Cl3", "which_is": "Cl in ClH2Si, bonded to Si", "atoms_like_it_with_itself": 1, "bond_lengths_ang": {"Si": [2.06]}, "height_over_the_clean_face's_outermost_heavy_atom_ang": 3.1, "binding_energy_eV": {"r²SCAN": 199.13, "RPBE": 199.15, "PBEsol": 199.16}, "shifts": [{"from": "free SiH2Cl2's Cl bonded to Si", "eV": {"r²SCAN": -2.04, "RPBE": -2.18, "PBEsol": -2.09}, "initial-state_part_in_r²SCAN_eV": 0.36, "final-state_part_in_r²SCAN_eV": -2.4}], "in_r²SCAN": {"bader_charge_without_and_with_the_hole_e": [-0.74, -0.05], "species'_gain_of_bader_electrons_with_the_hole": 0.65, "correction_for_the_hole's_images_already_included_eV": -0.08}}, {"line": "Si 2p3/2", "atom": "Si4", "which_is": "surface Si bonded to H, 3 Co and 3 Si, and to Si of the species", "atoms_like_it_with_itself": 1, "bond_lengths_ang": {"H": [1.62], "Co": [2.23, 2.24, 2.29], "Si": [2.52, 2.59, 2.6], "species Si": [2.44]}, "height_over_the_clean_face's_outermost_heavy_atom_ang": -0.1, "binding_energy_eV": {"r²SCAN": 99.43, "RPBE": 99.51, "PBEsol": 99.59}, "shifts": [{"from": "the substrate's own line", "eV": {"r²SCAN": 0.04, "RPBE": 0.02, "PBEsol": 0.01}, "initial-state_part_in_r²SCAN_eV": -0.03, "final-state_part_in_r²SCAN_eV": 0.07}], "in_r²SCAN": {"bader_charge_without_and_with_the_hole_e": [0.91, -0.16], "correction_for_the_hole's_images_already_included_eV": 0.0}}, {"line": "Co 2p3/2", "atom": "Co5", "which_is": "surface Co bonded to 7 Si, and to Si of the species", "atoms_like_it_with_itself": 1, "bond_lengths_ang": {"Si": "2.22 to 2.44", "species Si": [2.2]}, "height_over_the_clean_face's_outermost_heavy_atom_ang": -0.5, "binding_energy_eV": {"r²SCAN": 778.89, "RPBE": 778.91, "PBEsol": 778.89}, "shifts": [{"from": "the substrate's own line", "eV": {"r²SCAN": 0.35, "RPBE": 0.31, "PBEsol": 0.3}, "initial-state_part_in_r²SCAN_eV": 0.38, "final-state_part_in_r²SCAN_eV": -0.03}], "in_r²SCAN": {"bader_charge_without_and_with_the_hole_e": [-1.17, -0.86], "correction_for_the_hole's_images_already_included_eV": 0.0}}, {"line": "Co 2p3/2", "atom": "Co6", "which_is": "surface Co bonded to 7 Si, and to Cl of the species", "atoms_like_it_with_itself": 1, "bond_lengths_ang": {"Si": "2.28 to 2.37", "species Cl": [2.36]}, "height_over_the_clean_face's_outermost_heavy_atom_ang": -0.5, "binding_energy_eV": {"r²SCAN": 778.25, "RPBE": 778.3, "PBEsol": 778.31}, "shifts": [{"from": "the substrate's own line", "eV": {"r²SCAN": -0.29, "RPBE": -0.3, "PBEsol": -0.28}, "initial-state_part_in_r²SCAN_eV": -0.13, "final-state_part_in_r²SCAN_eV": -0.16}], "in_r²SCAN": {"bader_charge_without_and_with_the_hole_e": [-0.8, -0.55], "correction_for_the_hole's_images_already_included_eV": 0.0}}, {"line": "Si 2p3/2", "atom": "Si7", "which_is": "surface Si bonded to 3 Co and 3 Si, and to Cl of the species", "atoms_like_it_with_itself": 1, "bond_lengths_ang": {"Co": [2.21, 2.22, 2.32], "Si": [2.59, 2.6, 2.61], "species Cl": [2.18]}, "height_over_the_clean_face's_outermost_heavy_atom_ang": 0.0, "binding_energy_eV": {"r²SCAN": 99.62, "RPBE": 99.69, "PBEsol": 99.78}, "shifts": [{"from": "the substrate's own line", "eV": {"r²SCAN": 0.23, "RPBE": 0.19, "PBEsol": 0.2}, "initial-state_part_in_r²SCAN_eV": 0.31, "final-state_part_in_r²SCAN_eV": -0.08}], "in_r²SCAN": {"bader_charge_without_and_with_the_hole_e": [0.98, 0.01], "correction_for_the_hole's_images_already_included_eV": 0.0}}], "agreement_of_the_functionals": {"shifts_whose_sign_they_agree_on": 7, "shifts_whose_sign_they_disagree_on": 0, "other_shifts_within_0.1_eV_of_zero_in_one_or_more": 1, "their_mean_span": "0.09 eV, or 7% of the shifts' mean size"}, "clean_face's_top_atoms'_binding_energies_in_r²SCAN_eV": ["Si bonded to 3 Co and 3 Si, 0.0 Å deep: 98.54", "Co bonded to 7 Si, 0.7 Å deep: 778.24", "Si bonded to 4 Co and 3 Si, 1.4 Å deep: 99.23", "Si bonded to 4 Co, 2.9 Å deep: 99.33"], "structure": {"about": "In Å, with z along the outward normal. The atoms with lines are numbered, and the rest of the species and the slab's nearest atoms follow.", "cell_ang": [[11.259, 0.0, 0.0], [-5.629, 9.75, 0.0], [0.0, 0.0, 21.0]], "atoms": ["Si1 0.00 0.00 0.00", "Cl2 1.56 3.31 0.02", "Cl3 -0.78 1.30 1.40", "Si4 -1.54 -0.72 -1.76", "Co5 0.41 0.42 -2.12", "Co6 2.35 3.67 -2.17", "Si7 0.37 2.59 -1.66", "H 0.57 -1.10 0.81", "H -1.50 -0.88 -0.14", "Co -1.44 3.65 -2.35", "Co -3.35 0.40 -2.41", "Co -1.43 -2.85 -2.46", "Si 2.36 -0.69 -1.66", "Si 2.34 5.91 -1.76", "Si 4.29 2.55 -1.68", "Si 4.19 4.71 -3.11", "Si 2.28 1.50 -3.07", "Si 0.46 -1.73 -3.09", "Si 2.31 3.66 -4.54", "Si 0.45 4.74 -3.10", "Si -1.47 1.48 -3.12", "Si 0.43 0.42 -4.55", "Si -3.36 -1.76 -3.16"]}, "run_times": ["the ground state of a slab in VASP, in PBEsol and then RPBE and then r²SCAN (86 atoms): 1,502 s on 16 vCPUs (Intel Xeon).", "a core hole of a slab in VASP, in PBEsol and then RPBE and then r²SCAN, 7 runs (86 atoms): 1,044 to 1,607 s each on 16 vCPUs (AMD EPYC, Intel Xeon)."]}